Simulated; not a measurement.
{"formula": "Pd7Se2", "space_group": "P2_1/c", "property": "dilute substitutional solute", "of": {"solute": "Ga"}, "method": {"name": "r²SCAN supercell, relaxed in a fixed cell and corrected for its strain", "program": "dft", "known_error": "In pure non-magnetic metals, plain r²SCAN missed 22 measured heats of solution by 0.13 eV on average and up to 0.5, 32 changes of volume by 0.6 Å³ and up to 3.8, with transition metals' the worst, and 18 bindings with a vacancy by 0.07 eV and up to 0.2, and all three heats at saturation were 0.3 to 0.7 eV too high; no compound was checked."}, "notes": ["One atom of Ga took the place of one of Se or Pd in a supercell of 72 atoms that repeats every 10.7 Å, and the atoms were relaxed in the fixed cell. Each of five unlike sites was calculated.", "An element's sites are numbered in the order in which the structure lists them."], "structure": {"cell": {"a": 5.596, "b": 5.372, "c": 9.485, "beta": 93.62}, "sites": [["Pd", "2a", 0, 0, 0], ["Pd", "4e", 0.0708, 0.1547, 0.2926], ["Pd", "4e", 0.2955, 0.0816, 0.5738], ["Pd", "4e", 0.4696, 0.5985, 0.6498], ["Se", "4e", 0.2733, 0.7281, 0.8787]], "relaxed_in": "r²SCAN", "starting_structure": "a measured one from the Crystallography Open Database"}, "values": {"replaces": "Se", "heat_of_solution_from_its_element_eV": -1.78, "chemical_potential_of_the_replaced_atom_for_that_heat_from_its_element_eV": -0.8, "heat_of_solution_at_saturation_eV": 0.24, "change_of_volume_Å3_per_solute_atom": -3.2}, "ground_state": {"method": "r²SCAN", "program": "dft", "energy_above_hull_meV_per_atom": 17, "magnetic_order": "none"}, "notes_on_the_results": {"notes": ["Its heat of solution on Se is −1.78 eV, counted from α-Ga (space group Cmce), so dissolving it gives off heat. That is for the growth of the host that favours the solute most, with a chemical potential, counted from the element at 0 K, of −0.80 eV for Se, in equilibrium with solid Pd₇Se₄ from the Materials Project and solid Pd₄Se from the Materials Project. The heat would be −0.75 eV on Pd2, −0.64 eV on Pd1, −0.53 eV on Pd3 and −0.18 eV on Pd4, in the growth that favours each. At saturation the heat on Se is 0.24 eV, with chemical potentials, counted from the elements at 0 K, of −2.02 eV for Ga and −0.80 eV for Se, in equilibrium with solid Pd₇Se₄ from the Materials Project, solid Pd₄Se from the Materials Project and solid Pd₅Ga (structure by analogy). That heat depends on how stable solid Pd₅Ga really is, for which only a predicted structure was used. The higher the heat at saturation, the less dissolves.", "With the Ga on Se, relaxing moves the nearest atoms: 8 Pd by between 0.16 Å inwards and 0.08 Å outwards. The Ga ends 0.07 Å off the site, and as nearest neighbours has 8 Pd at 2.48 to 2.68 Å. By the cell's stress and the host's bulk modulus, each atom of Ga would shrink the crystal by 3.2 Å³, or 20% of a mean atom's volume. This state has no moments, and no run started with one on the solute.", "On Pd2 the Ga would change the volume by +3.9 Å³, and has 9 Pd at 2.53 to 2.97 Å and 2 Se at 2.94 Å. On Pd1 it would change the volume by +3.0 Å³, and has 8 Pd at 2.58 to 2.83 Å and 2 Se at 2.79 Å. On Pd3 it would change the volume by +4.1 Å³, and has 9 Pd at 2.55 to 3.19 Å and 3 Se at 2.93 to 3.18 Å. On Pd4 it would change the volume by +5.1 Å³, and has 8 Pd at 2.58 to 3.21 Å and 3 Se at 2.78 to 3.22 Å.", "No site between the atoms was calculated. Each cell was relaxed again after the Ga had been pushed 0.3 Å off its place, so that no symmetry could hold it. That gained no more than 0.02 eV. A lower form may still have been missed. Zero-point motion and the entropy of vibrations are left out."]}, "run_times": {"this_property": ["Choice of a supercell: 2 s on 16 vCPUs (AMD EPYC).", "r²SCAN single point (18 atoms, 576 k-points): 45 s on 16 vCPUs (AMD EPYC).", "r²SCAN single point, 12 runs: from 39 s (18 atoms, 576 k-points) to 17 min (72 atoms, 144 k-points) on 16 vCPUs (AMD EPYC), summing to 63 min.", "r²SCAN relaxation in a fixed cell, 15 runs (72 atoms, 18 k-points): from 69 s (4 steps) to 3.2 min (7 steps) on 16 vCPUs (AMD EPYC), summing to 35 min.", "Together these used 26 vCPU-hours.", "Its runs, timed or not, include those on the perfect crystal, but not any shared ones behind its elements' energies and its competing phases."]}}